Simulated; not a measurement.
{"formula": "FeRe2O8", "space_group": "C2/m", "property": "Bader charges", "method": {"name": "r²SCAN+U+rVV10 (U = 2.5 eV on Fe), with Bader's analysis of the density", "program": "our DFT code", "known_error": "In our tests on over 100 crystals, our DFT code's and VASP's mean charges of an element differed by 0.01 e in the median, and by about 0.3 e at most, in perchlorates, where our DFT code's match a calculation with all the electrons."}, "notes": ["Sites are numbered by element in the order of the structure's list, and are given only where an element's atoms differ by 0.05 e or more.", "A Bader charge is not an oxidation state: in a salt it's usually smaller, and in an alloy it also counts how the atoms share the space.", "Our own script averages the atoms' charges, and gives any maximum of the density on a bond between two like atoms of a non-metal or metalloid to those atoms.", "The values leave out spin–orbit coupling.", "The remaining notes are on the crystal's structure and ground state.", "In our tests on oxides, the gap in r²SCAN with a U missed measured ones by 0.5 eV on average, and was about as often too wide as too narrow.", "r²SCAN+U+rVV10 can choose the wrong magnetic order, or give one to a crystal that really has none.", "With a U, an order of the d orbitals can distort a crystal far more than it really does."], "caution": "The crystal's structure or ground state is in some doubt; see the notes after the results.", "values": {"mean_charges_e": {"Fe": 1.65, "Re": 2.96, "O": -0.95}, "charges_of_unlike_sites_e": {"O1": -0.98, "O2": -0.87, "O3": -0.97}, "mean_basin_volumes_Å3": {"Fe": 9.2, "Re": 11.3, "O": 15.9}}, "structure": {"cell": {"a": 9.744, "b": 5.896, "c": 5.529, "beta": 91.86}, "sites": [["Fe", "2a", 0, 0, 0], ["Re", "4i", 0.3268, 0, 0.3019], ["O", "4i", 0.1484, 0, 0.2706], ["O", "4i", 0.3664, 0, 0.6056], ["O", "8j", 0.1106, 0.2565, 0.8304]], "relaxed_in": "r²SCAN+U+rVV10 (U = 2.5 eV on Fe)", "starting_structure": "a calculated one, made by putting other elements into a structure from the Materials Project or the Crystallography Open Database and relaxing it with the learned potential PET-OMat"}, "ground_state": {"method": "r²SCAN+U+rVV10", "program": "our DFT code", "energy_above_hull_meV_per_atom": 0, "magnetic_order": "ferromagnetic", "kind_of_order_is_decided_in_this_method": false}, "notes_on_the_results": {"notes": ["The remaining notes are on the crystal's structure and ground state.", "The crystal's relaxation moved far from the starting structure.", "The crystal's relaxation began in space group P-3m1 with 11 atoms in the primitive cell, and didn't keep that symmetry.", "The magnetic order is undecided, since the lowest states are too close to rank with confidence.", "The gap depends on the order: in r²SCAN+U+rVV10 and on the same k-points, another state, with opposed spins and no net moment, has a gap that is 0.09 eV wider."]}, "run_times": {"this_property": ["Our DFT code, r²SCAN+U+rVV10 single point with Bader charges (11 atoms, 240 k-points, spin-polarised): 28 s on 16 vCPUs (Intel Xeon)."]}}